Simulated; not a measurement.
{"formula": "RhPt2Au", "space_group": "P4/mmm", "property": "plasma frequency and Fermi velocity", "method": {"name": "r²SCAN", "program": "The DFT code and BoltzTraP2 26.3.1", "known_error": "In our tests on 28 metals, its plasma frequencies missed the measured ones by 13% in the median and were mostly too high, most of all in the magnets Fe and FeSn, at 1.7 and 2.6 times the measured."}, "notes": ["BoltzTraP2 interpolated the bands from 702 irreducible k-points. The sums over the Fermi surface are at 300 K, without spin–orbit coupling. The plasma frequency is Drude's, unscreened. All electrons are taken to have one mean free path λ, which isn't calculated. Correlations that make electrons heavier are left out.", "These are the figures of the magnetic order that is given, and can change much with that order.", "The remaining notes are on the crystal's structure and ground state.", "The magnetic orders were compared without spin–orbit coupling, which is strong on Rh, and can change which is lowest.", "r²SCAN can give a metal moments that are too large, or that the real one lacks, and can choose the wrong order."], "structure": {"cell": {"a": 2.787, "c": 8.013}, "sites": [["Rh", "1a", 0, 0, 0], ["Pt", "2h", 0.5, 0.5, 0.2354], ["Au", "1b", 0, 0, 0.5]], "relaxed_in": "r²SCAN", "starting_structure": "a calculated one from the Alexandria database"}, "values": {"plasma_frequency_eV": 6.39, "rms_fermi_velocity_1e5_m_per_s": 5.61, "resistivity_times_mean_free_path_1e-16_ohm_m2": 7.72, "lowest_plasma_frequency_eV": 5.82, "highest_plasma_frequency_eV": 6.66, "resistivity_times_mean_free_path_along_best_axis_1e-16_ohm_m2": 6.94, "resistivity_times_mean_free_path_along_worst_axis_1e-16_ohm_m2": 9.97, "spin_polarisation_of_current_percent": 9}, "ground_state": {"method": "r²SCAN", "program": "dft", "energy_above_hull_meV_per_atom": 35, "magnetic_order": "ferromagnetic"}, "notes_on_the_results": {"notes": ["The plasma frequency is 6.66 eV in the ab plane and 5.82 along c, with a root mean square of 6.39.", "The resistivity times λ is 6.94 × 10⁻¹⁶ Ω m² in the ab plane and 9.97 along c, with a harmonic mean of 7.72.", "The mean plasma frequency is 4.72 eV for the majority spin and 4.31 eV for the minority spin, which add in squares. In these sums the two spins have 0.33 and 0.44 states per eV and atom, with root-mean-square velocities of 6.31 and 5.02 × 10⁵ m/s. With one relaxation time, the current's spin polarisation is 9%, in favour of the majority spin."]}, "run_times": {"this_property": ["r²SCAN single point with band energies, 5 runs (4 atoms, 4,624 k-points, spin-polarised): from 8 s (bands at 126 k-points) to 15 s (bands at 702 k-points) on 16 vCPUs (AMD EPYC), summing to 52 s.", "BoltzTraP2, band interpolation and Boltzmann transport, 3 runs (4 atoms, 19 bands): from 33 s (126 irreducible k-points) to 41 s (702 irreducible k-points) on 4 vCPUs (Intel Xeon), summing to 1.9 min.", "Together these used 21 vCPU-minutes."]}}